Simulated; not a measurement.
{"formula": "CdGeAs2", "space_group": "I-42d", "property": "sound speeds, the Debye temperature, and rough estimates of the thermal conductivity", "method": {"name": "Christoffel's equation for sound, starting from the crystal as relaxed in RPBE", "program": "dft", "run_in": "RPBE", "by_quantity": ["Debye temperature, longitudinal speed of sound, transverse speed of sound: RPBE, from the elastic constants"], "in_general": "The elastic constants, from strained cells in the ground state's own method, give the speeds and the Debye temperature. Cahill's model gives the conductivity of a glass, and Slack's formula a rough one for the crystal, with no scattering calculated and the anharmonicity guessed from Poisson's ratio. In our test on 51 measured crystals, with r²SCAN's elastic constants, Slack's was typically off by a factor of 2.6, either way. The ground state's own program gives the stresses. Our own scripts fit the elastic constants to them, and apply the published formulas."}, "values": {"longitudinal_sound_speed_of_a_polycrystal_in_km/s": 3.99, "shear_sound_speed_of_a_polycrystal_in_km/s": 2.25, "Debye_mean_of_the_sound_speeds_in_km/s": 2.49, "highest_sound_speed_in_any_direction_in_km/s": 4.25, "lowest_sound_speed_in_any_direction_in_km/s": 1.8, "acoustic_impedance_of_a_polycrystal_in_MRayl": 20.4, "Debye_temperature_from_the_elastic_constants_in_K": 246, "least_lattice_thermal_conductivity_at_300_K_by_Cahill's_model_in_W/(m_K)": 0.5, "lattice_thermal_conductivity_at_300_K_by_Slack's_formula_in_W/(m_K)": 4.0}, "structure": {"cell": {"a": 6.124, "c": 11.593}, "sites": [["Cd", "4a", 0, 0, 0], ["Ge", "4b", 0, 0, 0.5], ["As", "8d", 0.2781, 0.25, 0.125]], "relaxed_in": "RPBE", "starting_structure": "a calculated one from the Materials Project"}, "notes_on_the_results": {"notes": ["Sound, from the elastic constants by the DFT code's RPBE: in a polycrystal 3.99 km/s lengthwise and 2.25 in shear, from a bulk modulus of 47.0 GPa, a shear modulus of 26.0 GPa and a density of 5.12 g/cm³. Its acoustic impedance is 20.4 MRayl.", "The three waves' speeds in km/s are 3.78, 2.61 and 2.52 along a; 3.57, 2.61 and 2.61 along c. Over all directions they range from 1.80 to 4.25.", "Debye temperature: 246 K, from a mean speed of 2.49 km/s, which is over the single crystal's directions and weights the slowest waves most.", "Cahill's model gives 0.50 W/(m K) at 300 K for the conductivity that its lattice would have as a glass, which is roughly the least that it could have.", "Slack's formula gives 4 W/(m K) at 300 K, for 8 atoms in the primitive cell and a Grüneisen parameter of 1.58, which is only guessed from Poisson's ratio, 0.27. No scattering of phonons was calculated."]}, "run_times": {"this_calculation": ["RPBE relaxation in a fixed cell for the elastic constants, 4 runs (8 atoms, 11×11×11 k-mesh): from 51 s (5 steps) to 2.7 min (4 steps) on 16 vCPUs, summing to 6.1 min."]}}